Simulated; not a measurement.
{"formula": "SrCaSi", "space_group": "Pnma", "property": "point defect", "of": {"defect": "Si vacancy"}, "method": {"name": "HSE06 supercell at one k-point, with the atoms held where r²SCAN left them after a search in PBEsol, and corrected for its size", "program": "VASP 6.6.1, with our DFT code for the band gap and the permittivities, and pydefect 0.10.1 for the correction", "known_error": "Seven anion vacancies' levels were 0.5 eV from measured ones on average."}, "notes": ["Charges from +4 to −2 were calculated, in a supercell of 48 atoms whose images lie 12.2 Å apart. There, at one mean-value k-point, away from Γ, VASP relaxed 14 defect structures with PBEsol, and then, with r²SCAN, the best at each charge that the defect held. A relaxation stops, often at its first step in the second functional, once it is predicted to gain under 4 meV more in the first or 8 meV in the second, and that gain is counted. One that runs out of steps may have up to 50 meV left. The size correction (after Kumagai and Oba) uses a static permittivity of 23 to 26 by axis."], "caution": "Some of these results are doubtful; see the notes after them.", "structure": {"cell": {"a": 8.098, "b": 4.933, "c": 9.097}, "sites": [["Sr", "4c", 0.0222, 0.25, 0.1794], ["Ca", "4c", 0.1475, 0.25, 0.5744], ["Si", "4c", 0.2681, 0.25, 0.895]], "relaxed_in": "r²SCAN", "starting_structure": "a measured one from the Crystallography Open Database"}, "values": {"host_band_gap_eV": 0.86, "stable_charges": [2, 1, 0], "further_charges_may_be_stable": true, "transition_levels": [{"charges": "+2/+1", "above_valence_band_eV": 0.78, "below_conduction_band_eV": 0.07}, {"charges": "+1/0", "above_valence_band_eV": null, "below_conduction_band_eV": null}]}, "ground_state": {"method": "r²SCAN", "program": "our DFT code", "energy_above_hull_meV_per_atom": 0, "magnetic_order": "none"}, "notes_on_the_results": {"notes": ["VASP then ran HSE06 on four of the defect's structures and on the perfect cell, with the atoms held. Those are the states that were stable in r²SCAN or might become so, and the hybrid hasn't tested any other charge. The valence-band top is the perfect cell's highest level, moved by r²SCAN's step from its k-point to the true top, and the gap of 0.9 eV is HSE06's by our DFT code.", "As the Fermi level rises through the gap, the defect's charge goes from +2 to +1, then 0. (+2/+1) lies 0.78 eV above the valence-band top and 0.07 eV below the conduction-band bottom. (+1/0) isn't settled: at a charge of 0, a further electron may well be held like the one before it, but this method can't show by how much. It isn't known whether the defect can turn negative.", "Counting from the valence-band top, the study from r²SCAN's energies, in the same gap, has (+2/+1) at 0.68 eV; (+1/0) not settled.", "At a charge of +2, its 4 nearest Ca (at first 3.04 to 3.09 Å away) move about 0.05 Å outwards, and its 5 nearest Sr (at first 3.26 to 3.58 Å away) move about 0.15 Å outwards. At a charge of +1, with one unpaired electron and 69% of the atoms' spin on two Sr and three Ca, its 4 nearest Ca (at first 3.04 to 3.09 Å away) move about 0.05 Å inwards, and its 5 nearest Sr (at first 3.26 to 3.58 Å away) move about 0.15 Å outwards.", "These further numbers aren't settled. By HSE06's own states, at +3, +2, +1 and 0, (+1/0) lies 0.22 eV inside the conduction band. The energy of so spread an electron depends on the cell. At its one k-point, the perfect crystal's lowest empty level lies 0.58 eV above the conduction-band bottom, and the electron gains up to 0.09 eV by exchange with itself.", "The remaining notes are on the crystal's structure and ground state.", "At its size, the gap in r²SCAN is typically 20 to 40% too narrow, by our tests, and can be under half the real one."]}, "run_times": {"this_property": ["Our DFT code, r²SCAN single point (12 atoms, 45 k-points): 8 s on 4 vCPUs (AMD EPYC).", "Our DFT code, HSE06 single point with band energies (12 atoms, 54 k-points, bands at 3 k-points): 2.5 min on 16 vCPUs (AMD EPYC).", "Our DFT code, r²SCAN single point with band energies (12 atoms, 54 k-points, bands at 4 k-points): 9 s on 4 vCPUs (AMD EPYC).", "Our DFT code, r²SCAN DFPT Γ-point phonons, permittivity and Born charges with their ground state (12 atoms, 108 k-points, 500-point k-mesh for the density and further k-points of its own for the field's response): 2.3 min on 16 vCPUs (AMD EPYC).", "pydefect, finite-size charge corrections, 18 runs: 2 to 3 s each on 4 vCPUs (AMD EPYC), summing to 42 s.", "Its runs, timed or not, include those on the perfect crystal, and the semilocal search for the defect's structures."]}}